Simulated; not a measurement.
{"formula": "BiGa2Te4", "space_group": "I4/m", "property": "relaxed structure and formation energy", "method": {"name": "r²SCAN+rVV10", "program": "our DFT code"}, "notes": ["A learned potential took the relaxation's first steps, and DFT finished it. No distortion of lower symmetry was looked for, except any that an order of spins or orbitals brings, so the crystal may be unstable against one.", "The values with spin–orbit coupling rest on a further run, with no atom moved and the spins started along c. All the others leave it out. In our tests on six compounds, our DFT code and VASP differed by 0.01 eV per atom on average in the coupling's effect on the formation energy.", "The hull is built from a list of measured and predicted phases of these elements, in the same method. Most of those were relaxed by a learned potential and then loosely by DFT, which in a few left the potential's cell as it was.", "Without spin–orbit coupling, which lowers free atoms of Tl, Pb, Bi and Po, the cohesive energy is too high.", "The formation energy is relative to rhombohedral Bi, α-Ga and trigonal Te.", "Its gap is called direct or indirect in the zone of the magnetic cell, which is twice as large as the crystal's primitive cell and folds its bands.", "Its two gaps alone don't show whether spin–orbit coupling has inverted the bands.", "Without spin–orbit coupling, the gap in r²SCAN+rVV10 of a compound of Pb, Bi or Po can be far wider than the real one, as it is in PbTe and Bi₂Te₃.", "With spin–orbit coupling a gap in r²SCAN+rVV10 is usually too narrow, unless the bands are inverted, so it needn't be nearer the real one than the gap without.", "r²SCAN+rVV10 can choose the wrong magnetic order, or give one to a crystal that really has none."], "caution": "Some of these results are doubtful; see the notes after them.", "structure": {"cell": {"a": 8.193, "c": 6.784}, "sites": [["Bi", "2a", 0, 0, 0], ["Ga", "4d", 0, 0.5, 0.25], ["Te", "8h", 0.1868, 0.3377, 0]], "relaxed_in": "r²SCAN+rVV10", "before_relaxation": {"source": "a calculated one from the Alexandria database", "space_group": "I4/m", "cell": {"a": 8.377, "c": 6.868}, "sites": [["Bi", "2a", 0, 0, 0], ["Ga", "4d", 0, 0.5, 0.25], ["Te", "8h", 0.1807, 0.3333, 0]]}}, "values": {"formation_energy_eV_per_atom": -0.274, "energy_above_hull_meV_per_atom": 82, "cohesive_energy_eV_per_atom": 2.93, "band_gap_eV": 0.42, "gap_is_direct": false, "least_direct_gap_eV": 0.71, "density_g_per_cm3": 6.26, "volume_Å3_per_atom": 32.53, "magnetic_order": "antiferromagnetic", "kind_of_order_is_decided_in_this_method": true, "net_moment_μB_per_formula_unit": 0.0, "formation_energy_with_spin_orbit_eV_per_atom": -0.257, "band_gap_with_spin_orbit_eV": 0.19, "dimensions_of_bonding": 3, "is_polar": false, "nearest_neighbours_Å": {"Ga–Te": 2.64, "Bi–Te": 3.16}, "neighbours": {"Bi": "4 Te at 3.16 Å [BiTe₄ square]", "Ga": "4 Te at 2.64 Å [GaTe₄ tetrahedron, angles 100 to 114°]", "Te": "2 Ga at 2.64 Å (80° apart) and 1 Bi at 3.16 Å"}, "shortest_distances_of_other_pairs_Å": {"Ga–Ga": 3.39}, "lowest_mixture_of_other_formulas": [{"formula": "Ga7Te10", "space_group": "R32", "share_of_atoms": 0.405, "formation_energy_eV_per_atom": -0.388, "structure_is_from": "the Materials Project"}, {"formula": "Bi2Te3", "space_group": "R-3m", "share_of_atoms": 0.357, "formation_energy_eV_per_atom": -0.268, "structure_is_from": "the Materials Project"}, {"formula": "GaTe", "space_group": "C2/m", "share_of_atoms": 0.238, "formation_energy_eV_per_atom": -0.416, "structure_is_from": "the Materials Project"}], "energy_above_that_mixture_meV_per_atom": 78}, "notes_on_the_results": {"notes": ["Through its 4 Te, Bi shares corners with 8 Ga. Through its 4 Te, Ga shares edges with 2 Ga, and corners with 4 Bi.", "The crystal lies 82 meV per atom above another structure of this formula, one built by analogy with a form of BiGa₂Se₄, in space group P4/nnc. That structure has a formation energy of −0.356 eV per atom and 33.0 Å³ per atom, and is listed with 28 atoms in its primitive cell. On its own mesh of k-points, that structure's gap is 1.3 eV in r²SCAN+rVV10.", "A non-collinear magnetic order, of which none was calculated, is likely to be lower."], "on_the_method": {"known_error": "On compounds with a large volume per atom in our tests, it missed measured formation enthalpies by 0.06 eV per atom and volumes by 1.7% on average. Its competing phases and elements may have used any of our builds. Put on one zero, their energies agreed within 0.13 meV per atom in nine of ten, but about one magnetic run in fifty ended in another state."}}, "run_times": {"relaxation_and_ground_state": ["The learned potential PET-MAD, first guess at the structure, which DFT may not use (7 atoms): 8 s on 4 vCPUs (AMD EPYC).", "Our DFT code, r²SCAN+rVV10 single point, 4 runs (7 atoms): from 11 s (45 k-points, spin-polarised) to 26 s (192 k-points, spin-polarised, light settings) on 4 vCPUs (Intel Xeon), summing to 75 s.", "Our DFT code, r²SCAN+rVV10 single point, 6 runs (spin-polarised): from 7 s (14 atoms, 72 k-points, light settings) to 40 s (14 atoms, 180 k-points) on 16 vCPUs, summing to 1.7 min.", "Our DFT code, r²SCAN+rVV10 relaxation, 2 runs (7 atoms, spin-polarised): 9 s (192 k-points, 2 steps) and 13 s (96 k-points, 6 steps) on 16 vCPUs (Intel Xeon).", "Our DFT code, r²SCAN+rVV10 single point with band energies, 4 runs (14 atoms, spin-polarised): from 15 s (32 k-points, bands at 12 k-points) to 2.0 min (180 k-points, bands at 132 k-points) on 16 vCPUs, summing to 3.7 min.", "Our DFT code, r²SCAN+rVV10+SOC single point with band energies, 2 runs (14 atoms, 32 k-points): 29 s (with a search for the band edges over many further k-points) and 31 s (bands at 12 k-points) on 16 vCPUs (AMD EPYC).", "Together these used 1.9 vCPU-hours."]}}